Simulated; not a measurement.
{"material": "KTa₀.₇₅Sb₀.₂₅O₃/Sr₀.₅Ca₀.₅SnO₃ on SrTiO₃(001)", "family": "junctions of perovskite oxides", "design": {"substrate": "SrTiO3", "face": "001", "first": "KTa0.75Sb0.25O3", "second": "Sr0.5Ca0.5SnO3"}, "junction": "KTa₀.₇₅Sb₀.₂₅O₃/Sr₀.₅Ca₀.₅SnO₃ on SrTiO₃(001)", "structure": "perovskite", "substrate": "SrTiO₃", "face": "(001)", "method": {"program": "dft", "version": "0.2.0 for most permittivities and relaxations of superlattices", "settings": "PAW at 520 eV. Each layer is relaxed in r²SCAN as a strained bulk crystal. Its band edges are those of a dielectric-dependent hybrid, which is PBE0 with its share of exact exchange set once to the inverse of the layer's electronic permittivity in r²SCAN. r²SCAN adds the shifts from a finer k-mesh and from spin–orbit coupling. The potentials at the atoms of an r²SCAN superlattice line up the two layers, whose middles are held while the interfaces relax, and the barriers are the mean of its two interfaces'."}, "check_against_measurements": {"summary": "The barrier for holes was compared with five measured junctions (Schafranek et al., 2011; Treske et al., 2015; Baniecki et al., 2017; Kim et al., 2019; Hoffmann et al., 2026), which are too few for a verdict. Two of the five are photoemission values that their authors think 0.3 and 0.4 eV too small, and two more junctions were left out since laboratories disagree. Its mean error was 0.58 eV in a value, more than the measured values' mean size of 0.34 eV, and 0.43 eV in a change between two junctions, which beats predicting no change (0.73 eV) only through one of the five. Two barriers calculated as 1.1 eV were measured as 0.16 and 0.30 eV, and one calculated as −0.54 eV as 0.15 eV. HSE06, which hadn't been chosen beforehand, did better on the same five, with 0.37 eV in a value and 0.16 eV in a change. The barrier for electrons did worse than predicting no change, with a mean error of 1.2 eV on six junctions, whose values were derived from valence offsets and gaps, or from tunnelling fits that their authors call underestimates (Kim et al., 2017 and 2019; Cho et al., 2021). Alloys and the gaps are unchecked.", "properties": {"barrier for holes": {"bar": "missed, with too few cases, an error in a change of 0.43 eV, against a bar of 0.35 and 0.73 for predicting no change, and an error in a value of 0.58 eV, against a bar of 0.17", "least_change_taken_as_resolved": "0.75 eV"}}, "failed": {"barrier for electrons": "an error in a change of 0.83 eV, against a bar of 0.13 and 0.27 for predicting no change"}}, "warnings": "An alloy is one small ordered cell, the interfaces are undoped, and the atoms don't vibrate. Whether a layer could be grown, or would relax its strain, separate or take another structure, is untested. Each bulk layer keeps a centre of inversion, so a ferroelectric is calculated unpolarised. The superlattice's free planes can polarise. In five junctions with a titanate, barring their moves in the plane changed the r²SCAN line-up by up to 0.05 eV. Relaxed in the DFT code's r²SCAN, eleven alloys' lattice constants lay from 0.1% below to 0.8% above the interpolated ones, so an alloy's strains can be out by that much. Two B cations in equal amounts are in rock-salt order, whose gap may be far from a random alloy's. The layers share an AO plane at one interface and a BO₂ plane at the other, and the barriers are the mean of the two. Those planes leave no charge even where the cations' valences differ, so any electron gas is left out.", "definitions": "The barrier for electrons is the second layer's conduction edge less the first's, and that for holes is the first's valence edge less the second's. Of the four methods, the last is the result, and the only one that the check against measurements speaks of. The substrate only sets the lattice in the plane. Strain is positive under tension, against a lattice that in an alloy is interpolated linearly between calculated ones.", "barriers_from_the_first_layer_into_the_second_eV": {"r²SCAN": {"electrons": 0.565, "holes": -0.142}, "HSE06": {"electrons": 0.466, "holes": -0.071}, "dielectric-dependent hybrid": {"electrons": 0.533, "holes": 0.135}, "that hybrid with spin–orbit coupling": {"electrons": 0.576, "holes": 0.138}}, "calculated_alignment": "straddling (type I)", "layers": [{"material": "KTa₀.₇₅Sb₀.₂₅O₃", "is_an_ordered_model_of_an_alloy": true, "strains_along_the_cell_vectors_in_the_plane_percent": [-1.95, -1.95], "principal_strains_in_the_plane_percent": [-1.95, -1.95], "strain_along_the_growth_percent": 0.7, "mean_bonds_A": {"Ta–O": 1.971, "Sb–O": 1.969}, "mean_B_O_B_angles_degrees": {"in the plane": 180.0, "across the plane": 180.0}, "electronic_permittivity_r2scan": 4.47, "share_of_exact_exchange": 0.224, "orbitals_of_the_edges_r2scan": {"valence": {"O 2p": 0.999}, "conduction": {"Ta 5d": 1.0}}, "gap_eV": {"r²SCAN": 2.829, "HSE06": 3.81, "dielectric-dependent hybrid": 4.327, "that hybrid with spin–orbit coupling": 4.285}, "structure_before_relaxing_A": {"symbols": ["O", "O", "O", "O", "O", "O", "O", "O", "O", "O", "O", "O", "Ta", "Ta", "Ta", "Sb", "K", "K", "K", "K"], "cell": [[5.524, 0.0, 0.0], [0.0, 5.524, 0.0], [0.0, 0.0, 8.061813]], "positions": [[1.2429, 1.5191, -0.201563], [4.0049, 1.2429, 0.201563], [1.5191, 4.2811, -0.201563], [4.2811, 4.0049, 0.201563], [0.276176, 0.0, 2.015453], [2.485824, 2.762, 2.015453], [1.2429, 1.5191, 4.232469], [4.0049, 1.2429, 3.829344], [1.5191, 4.2811, 4.232469], [4.2811, 4.0049, 3.829344], [-0.276176, 0.0, 6.04636], [3.038176, 2.762, 6.04636], [0.0, 0.0, 0.0], [2.762, 2.762, 0.0], [0.0, 0.0, 4.030907], [2.762, 2.762, 4.030907], [2.762, 0.0, 2.015453], [0.0, 2.762, 2.015453], [2.762, 0.0, 6.04636], [0.0, 2.762, 6.04636]]}, "structure_after_relaxing_A": {"symbols": ["O", "O", "O", "O", "O", "O", "O", "O", "O", "O", "O", "O", "Ta", "Ta", "Ta", "Sb", "K", "K", "K", "K"], "cell": [[5.524, 0.0, 0.0], [0.0, 5.524, 0.0], [-1.1e-05, 1e-05, 8.022611]], "positions": [[1.380555, 1.381198, 8.022593], [4.142812, 1.380566, 2.2e-05], [1.381177, 4.143444, 8.022589], [4.143434, 4.142812, 1.8e-05], [8e-06, -4e-06, 2.006508], [2.761951, 2.761994, 2.003874], [1.382789, 1.382849, 4.011336], [4.141146, 1.382796, 4.011275], [1.382843, 4.141214, 4.011336], [4.1412, 4.141161, 4.011276], [5.523981, 1.4e-05, 6.016103], [2.762038, 2.762016, 6.018737], [-0.0, 0.0, 0.0], [2.762, 2.762, 0.0], [-5e-06, 5e-06, 4.011306], [2.761995, 2.762005, 4.011306], [2.761977, 4e-06, 2.003401], [-1.9e-05, 2.762013, 2.003407], [2.762012, 6e-06, 6.01921], [8e-06, 2.761997, 6.019204]]}}, {"material": "Sr₀.₅Ca₀.₅SnO₃", "is_an_ordered_model_of_an_alloy": true, "strains_along_the_cell_vectors_in_the_plane_percent": [-2.37, -2.37], "principal_strains_in_the_plane_percent": [-2.37, -2.37], "strain_along_the_growth_percent": 2.28, "mean_bonds_A": {"Sn–O": 2.047}, "mean_B_O_B_angles_degrees": {"in the plane": 149.7, "across the plane": 155.8}, "electronic_permittivity_r2scan": 3.9, "share_of_exact_exchange": 0.256, "orbitals_of_the_edges_r2scan": {"valence": {"O 2p": 0.991}, "conduction": {"O 2s": 0.253, "O 2p": 0.2, "Sn 5s": 0.42, "Sr 5s": 0.06, "Ca 4s": 0.059}}, "gap_eV": {"r²SCAN": 3.253, "HSE06": 4.205, "dielectric-dependent hybrid": 4.995, "that hybrid with spin–orbit coupling": 4.999}, "structure_before_relaxing_A": {"symbols": ["O", "O", "O", "O", "O", "O", "O", "O", "O", "O", "O", "O", "Sn", "Sn", "Sn", "Sn", "Sr", "Ca", "Sr", "Ca"], "cell": [[5.524, 0.0, 0.0], [0.0, 5.524, 0.0], [0.0, 0.0, 8.116893]], "positions": [[1.2429, 1.5191, -0.202938], [4.0049, 1.2429, 0.202938], [1.5191, 4.2811, -0.202938], [4.2811, 4.0049, 0.202938], [0.276179, 0.0, 2.029223], [2.485821, 2.762, 2.029223], [1.2429, 1.5191, 4.261385], [4.0049, 1.2429, 3.855509], [1.5191, 4.2811, 4.261385], [4.2811, 4.0049, 3.855509], [-0.276179, 0.0, 6.08767], [3.038179, 2.762, 6.08767], [0.0, 0.0, 0.0], [2.762, 2.762, 0.0], [0.0, 0.0, 4.058447], [2.762, 2.762, 4.058447], [2.762, 0.0, 2.029223], [0.0, 2.762, 2.029223], [2.762, 0.0, 6.08767], [0.0, 2.762, 6.08767]]}, "structure_after_relaxing_A": {"symbols": ["O", "O", "O", "O", "O", "O", "O", "O", "O", "O", "O", "O", "Sn", "Sn", "Sn", "Sn", "Sr", "Ca", "Sr", "Ca"], "cell": [[5.524, 0.0, 0.0], [0.0, 5.524, 0.0], [0.0, 0.0, 8.183198]], "positions": [[1.078487, 1.681029, 7.777971], [3.851863, 1.094575, 0.235888], [1.672137, 4.429425, 7.94731], [4.445513, 3.842971, 0.405227], [0.345582, 0.229112, 2.045799], [2.300622, 2.757235, 2.045799], [1.078487, 1.681029, 4.496825], [3.851863, 1.094575, 3.855711], [1.672137, 4.429425, 4.327487], [4.445513, 3.842971, 3.686372], [5.178418, -0.229112, 6.137398], [3.223378, 2.766765, 6.137398], [0.0, 0.0, -0.0], [2.762, 2.762, -0.0], [0.0, 0.0, 4.091599], [2.762, 2.762, 4.091599], [2.805162, -0.191471, 2.045799], [-0.01867, 2.559614, 2.045799], [2.718838, 0.191471, 6.137398], [0.01867, 2.964386, 6.137398]]}}], "superlattice": {"thicknesses_A": {"KTa₀.₇₅Sb₀.₂₅O₃": 22.1, "Sr₀.₅Ca₀.₅SnO₃": 26.6}, "atoms_held": [1, 3, 6, 8, 11, 14, 17, 20, 23, 26, 29, 31, 34, 36, 39, 42, 45, 48, 51, 53, 56, 59, 63, 66, 70, 73, 76, 79, 82, 85, 89, 92, 95, 98, 102, 105, 108, 111, 115, 118], "structure_before_relaxing_A": {"symbols": ["O", "O", "O", "O", "O", "O", "O", "O", "O", "O", "O", "O", "O", "O", "O", "O", "O", "O", "O", "O", "O", "O", "O", "O", "O", "O", "O", "O", "O", "O", "O", "O", "O", "Ta", "Ta", "Ta", "Ta", "Ta", "Ta", "Ta", "Ta", "Sb", "Sb", "Sb", "K", "K", "K", "K", "K", "K", "K", "K", "K", "K", "K", "O", "O", "O", "O", "O", "O", "O", "O", "O", "O", "O", "O", "O", "O", "O", "O", "O", "O", "O", "O", "O", "O", "O", "O", "O", "O", "O", "O", "O", "O", "O", "O", "O", "O", "O", "O", "O", "O", "O", "Sn", "Sn", "Sn", "Sn", "Sn", "Sn", "Sn", "Sn", "Sn", "Sn", "Sn", "Sn", "Sn", "Sr", "Sr", "Sr", "Ca", "Ca", "Ca", "Sr", "Sr", "Sr", "Sr", "Ca", "Ca", "Ca"], "cell": [[5.524, 0.0, 0.0], [0.0, 5.524, 0.0], [-3e-05, 2.8e-05, 48.657574]], "positions": [[1.380536, 1.381215, 48.657556], [1.380555, 1.381198, 8.022593], [1.380544, 1.381208, 16.045204], [4.142801, 1.380576, 8.022633], [4.14279, 1.380586, 16.045244], [1.381158, 4.143461, 48.657552], [1.381177, 4.143444, 8.022589], [1.381166, 4.143454, 16.0452], [4.143423, 4.142822, 8.022629], [4.143412, 4.142832, 16.04524], [8e-06, 5.523996, 2.006508], [-3e-06, 6e-06, 10.029119], [5.523986, 1.6e-05, 18.05173], [2.761951, 2.761994, 2.003874], [2.76194, 2.762004, 10.026485], [2.761929, 2.762014, 18.049096], [1.382789, 1.382849, 4.011336], [1.382778, 1.382859, 12.033947], [1.382767, 1.382869, 20.056558], [4.141146, 1.382796, 4.011275], [4.141135, 1.382806, 12.033886], [4.141124, 1.382816, 20.056497], [1.382843, 4.141214, 4.011336], [1.382832, 4.141224, 12.033947], [1.382821, 4.141234, 20.056558], [4.1412, 4.141161, 4.011276], [4.141189, 4.141171, 12.033887], [4.141178, 4.141181, 20.056498], [5.523981, 1.4e-05, 6.016103], [5.52397, 2.4e-05, 14.038714], [2.762038, 2.762016, 6.018737], [2.762027, 2.762026, 14.041348], [2.762016, 2.762036, 22.063959], [-0.0, 0.0, -0.0], [5.523989, 1e-05, 8.022611], [5.523978, 2e-05, 16.045222], [2.761989, 2.76201, 8.022611], [2.761978, 2.76202, 16.045222], [5.523995, 5e-06, 4.011306], [5.523984, 1.5e-05, 12.033917], [5.523973, 2.5e-05, 20.056528], [2.761995, 2.762005, 4.011306], [2.761984, 2.762015, 12.033917], [2.761973, 2.762025, 20.056528], [2.761977, 4e-06, 2.003401], [2.761966, 1.4e-05, 10.026012], [2.761955, 2.4e-05, 18.048623], [5.523981, 2.762013, 2.003407], [5.52397, 2.762023, 10.026018], [5.523959, 2.762033, 18.048629], [2.762012, 6e-06, 6.01921], [2.762001, 1.6e-05, 14.041821], [8e-06, 2.761997, 6.019204], [-3e-06, 2.762007, 14.041815], [-1.4e-05, 2.762017, 22.064426], [1.078457, 1.681056, 23.702753], [1.078457, 1.681056, 31.885951], [1.078457, 1.681056, 40.069149], [3.851833, 1.094603, 24.343868], [3.851833, 1.094603, 32.527066], [3.851833, 1.094603, 40.710264], [3.851863, 1.094575, 0.235888], [1.672107, 4.429452, 23.872092], [1.672107, 4.429452, 32.05529], [1.672107, 4.429452, 40.238488], [4.445483, 3.842998, 24.513207], [4.445483, 3.842998, 32.696405], [4.445483, 3.842998, 40.879603], [4.445513, 3.842971, 0.405227], [0.345552, 0.22914, 26.153779], [0.345552, 0.22914, 34.336977], [0.345552, 0.22914, 42.520175], [2.300592, 2.757262, 26.153779], [2.300592, 2.757262, 34.336977], [2.300592, 2.757262, 42.520175], [1.078457, 1.681056, 28.604805], [1.078457, 1.681056, 36.788003], [1.078457, 1.681056, 44.971201], [3.851833, 1.094603, 27.963691], [3.851833, 1.094603, 36.146889], [3.851833, 1.094603, 44.330087], [1.672107, 4.429452, 28.435467], [1.672107, 4.429452, 36.618665], [1.672107, 4.429452, 44.801863], [4.445483, 3.842998, 27.794352], [4.445483, 3.842998, 35.97755], [4.445483, 3.842998, 44.160748], [5.178388, 5.294916, 22.06218], [5.178388, 5.294916, 30.245378], [5.178388, 5.294916, 38.428576], [5.178388, 5.294916, 46.611774], [3.223348, 2.766792, 30.245378], [3.223348, 2.766792, 38.428576], [3.223348, 2.766792, 46.611774], [5.52397, 2.8e-05, 24.10798], [5.52397, 2.8e-05, 32.291178], [5.52397, 2.8e-05, 40.474376], [2.76197, 2.762028, 24.10798], [2.76197, 2.762028, 32.291178], [2.76197, 2.762028, 40.474376], [2.762, 2.762, 0.0], [5.52397, 2.8e-05, 28.199579], [5.52397, 2.8e-05, 36.382777], [5.52397, 2.8e-05, 44.565975], [2.76197, 2.762027, 28.199579], [2.76197, 2.762027, 36.382777], [2.76197, 2.762027, 44.565975], [2.805132, 5.332556, 26.153779], [2.805132, 5.332557, 34.336977], [2.805132, 5.332557, 42.520175], [5.5053, 2.559641, 26.153779], [5.5053, 2.559641, 34.336977], [5.5053, 2.559641, 42.520175], [2.718808, 0.191499, 22.06218], [2.718808, 0.191499, 30.245378], [2.718808, 0.191499, 38.428576], [2.718808, 0.191499, 46.611774], [0.01864, 2.964414, 30.245378], [0.01864, 2.964414, 38.428576], [0.01864, 2.964414, 46.611774]]}, "structure_after_relaxing_A": {"symbols": ["O", "O", "O", "O", "O", "O", "O", "O", "O", "O", "O", "O", "O", "O", "O", "O", "O", "O", "O", "O", "O", "O", "O", "O", "O", "O", "O", "O", "O", "O", "O", "O", "O", "Ta", "Ta", "Ta", "Ta", "Ta", "Ta", "Ta", "Ta", "Sb", "Sb", "Sb", "K", "K", "K", "K", "K", "K", "K", "K", "K", "K", "K", "O", "O", "O", "O", "O", "O", "O", "O", "O", "O", "O", "O", "O", "O", "O", "O", "O", "O", "O", "O", "O", "O", "O", "O", "O", "O", "O", "O", "O", "O", "O", "O", "O", "O", "O", "O", "O", "O", "O", "Sn", "Sn", "Sn", "Sn", "Sn", "Sn", "Sn", "Sn", "Sn", "Sn", "Sn", "Sn", "Sn", "Sr", "Sr", "Sr", "Ca", "Ca", "Ca", "Sr", "Sr", "Sr", "Sr", "Ca", "Ca", "Ca"], "cell": [[5.524, 0.0, 0.0], [0.0, 5.524, 0.0], [-3e-05, 2.8e-05, 48.657574]], "positions": [[1.15309, 1.570324, 48.315477], [1.380555, 1.381198, 8.022593], [1.377643, 1.386303, 16.025475], [4.142801, 1.380576, 8.022633], [4.139355, 1.385438, 16.044618], [1.552689, 4.365059, 48.46075], [1.381177, 4.143444, 8.022589], [1.37903, 4.146202, 16.031681], [4.143423, 4.142822, 8.022629], [4.140131, 4.145073, 16.05174], [0.081289, 5.557032, 1.985233], [-3e-06, 6e-06, 10.029119], [5.549643, 0.016657, 18.033204], [2.684284, 2.734585, 2.049579], [2.76194, 2.762004, 10.026485], [2.723778, 2.75682, 18.039108], [1.385899, 1.369788, 4.06764], [1.382778, 1.382859, 12.033947], [1.421529, 1.352007, 20.11851], [4.150001, 1.37732, 4.012599], [4.141135, 1.382806, 12.033886], [4.146763, 1.402338, 20.004419], [1.376391, 4.136653, 4.048021], [1.382832, 4.141224, 12.033947], [1.379826, 4.155411, 20.071606], [4.145088, 4.143882, 3.992539], [4.141189, 4.141171, 12.033887], [4.098402, 4.192381, 19.972785], [5.512955, -0.005924, 6.023043], [5.52397, 2.4e-05, 14.038714], [2.776711, 2.76531, 6.023626], [2.762027, 2.762026, 14.041348], [2.864328, 2.801547, 21.989561], [-0.027052, 0.00319, 0.009062], [5.523989, 1e-05, 8.022611], [5.523039, 0.004413, 16.039359], [2.761989, 2.76201, 8.022611], [2.756761, 2.765055, 16.030075], [5.534469, -0.001701, 4.028339], [5.523984, 1.5e-05, 12.033917], [5.505924, 0.007221, 20.047342], [2.761398, 2.756054, 4.010262], [2.761984, 2.762015, 12.033917], [2.761315, 2.77811, 20.028696], [2.77286, -0.026269, 2.031036], [2.761966, 1.4e-05, 10.026012], [2.755104, 0.009098, 18.016752], [5.523317, 2.74581, 2.03048], [5.52397, 2.762023, 10.026018], [5.518445, 2.770252, 18.031976], [2.765941, -0.00269, 6.023536], [2.762001, 1.6e-05, 14.041821], [2.1e-05, 2.760408, 6.023172], [-3e-06, 2.762007, 14.041815], [5.521195, 2.793048, 22.080003], [1.120912, 1.624031, 23.976859], [1.078457, 1.681056, 31.885951], [1.075758, 1.688111, 40.069999], [3.853884, 1.058148, 24.171727], [3.851833, 1.094603, 32.527066], [3.84545, 1.094602, 40.695415], [3.961989, 1.157598, -0.004962], [1.713555, 4.437249, 23.9738], [1.672107, 4.429452, 32.05529], [1.671969, 4.435253, 40.251055], [4.427181, 3.840923, 24.479896], [4.445483, 3.842998, 32.696405], [4.444114, 3.848562, 40.883828], [4.393131, 3.950603, 0.047621], [0.274341, 0.203475, 26.185658], [0.345552, 0.22914, 34.336977], [0.323492, 0.246157, 42.513503], [2.388342, 2.730647, 26.18685], [2.300592, 2.757262, 34.336977], [2.313414, 2.742698, 42.513511], [1.086183, 1.682073, 28.595411], [1.078457, 1.681056, 36.788003], [1.043967, 1.706534, 44.955296], [3.840443, 1.065843, 28.024809], [3.851833, 1.094603, 36.146889], [3.825453, 1.076964, 44.380632], [1.692436, 4.433362, 28.416933], [1.672107, 4.429452, 36.618665], [1.680771, 4.456115, 44.739394], [4.484394, 3.811687, 27.832645], [4.445483, 3.842998, 35.97755], [4.44557, 3.837639, 44.193219], [5.401178, 5.481004, 21.999329], [5.189264, 5.287211, 30.257838], [5.178388, 5.294916, 38.428576], [5.283669, 5.346979, 46.622068], [3.224532, 2.773309, 30.26042], [3.223348, 2.766792, 38.428576], [3.129891, 2.80874, 46.588907], [5.547565, -0.031781, 24.138502], [5.52397, 2.8e-05, 32.291178], [5.520509, 0.006931, 40.468312], [2.756266, 2.738413, 24.137998], [2.76197, 2.762028, 32.291178], [2.763959, 2.765532, 40.467766], [2.76377, 2.776405, -0.002414], [5.526265, -0.007196, 28.22225], [5.52397, 2.8e-05, 36.382777], [5.523686, 0.007345, 44.553292], [2.787728, 2.761779, 28.222166], [2.76197, 2.762027, 36.382777], [2.740352, 2.760468, 44.555787], [2.811232, 5.373186, 26.152709], [2.805132, 5.332557, 34.336977], [2.804317, 5.343059, 42.515892], [5.577555, 2.57261, 26.154738], [5.5053, 2.559641, 34.336977], [5.514107, 2.580871, 42.523151], [2.741936, 0.064502, 22.086757], [2.720752, 0.187021, 30.24909], [2.718808, 0.191499, 38.428576], [2.726586, 0.13542, 46.60544], [0.020833, 2.956709, 30.238396], [0.01864, 2.964414, 38.428576], [-0.038933, 2.931833, 46.643863]]}}, "run_times": ["r²SCAN relaxation of a strained layer in the DFT code, 4 runs (20 atoms): 32 to 82 s each on 16 vCPUs (AMD EPYC, Intel Xeon).", "r²SCAN bands and permittivity of a strained layer in the DFT code, 2 runs (20 atoms): 94 to 127 s each on 16 vCPUs (AMD EPYC, Intel Xeon).", "r²SCAN, HSE06, dielectric-dependent hybrid and spin–orbit levels of a strained layer in the DFT code, 2 runs (20 atoms): 67 to 114 s each on 16 vCPUs (AMD EPYC).", "r²SCAN relaxation of the superlattice (120 atoms): 278 s on 16 vCPUs (AMD EPYC)."]}